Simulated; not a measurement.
{"formula": "Cu2CdSnS4", "space_group": "I-42m", "property": "Seebeck coefficient against doping and temperature", "of": {"carriers": "electrons"}, "method": {"name": "Boltzmann equation at a constant relaxation time, on HSE06's bands with spin–orbit coupling, as our own script fitted them to its levels and r²SCAN's", "program": "The DFT code and BoltzTraP2 26.3.1", "known_error": "In our tests on 16 doped crystals with gaps under 1 eV in r²SCAN, it missed 66 measured coefficients by 20 μV/K in the median, and nine in ten by under 70."}, "notes": ["BoltzTraP2 interpolated the bands from 169 k-points that symmetry leaves distinct, and misses further points near the edges by about 3 meV.", "Each mass is that of one parabolic band with as many electrons and the same conductivity or Seebeck coefficient.", "The values without an axis are for grains of all orientations side by side.", "While one sign of carrier conducts, the coefficient depends on how the relaxation time changes with energy, and not on its length. The second set of values has scattering in proportion to the density of states, which in doped crystals missed measurements by more, nearly always falling short, and sometimes had the wrong sign.", "The highest power factor is sought among the dopings of 10¹⁷ to 10²¹ per cm³ that give the coefficient the carriers' own sign, and leave the Fermi level within 0.5 eV of the gap.", "Doping only moves the Fermi level in the static crystal's bands, which is crude at 10²¹ per cm³. Phonon drag and polarons are left out, and whether the crystal can be so doped or so heated isn't calculated.", "The remaining notes are on the crystal's structure and ground state.", "The ground state's two gaps alone don't show whether spin–orbit coupling has inverted the bands.", "r²SCAN puts Cu's and Ag's filled d levels too high, so such a compound's gap is typically 0.6 to 1.1 eV too narrow, and can close."], "caution": "Some of these results are doubtful; see the notes after them.", "structure": {"cell": {"a": 5.583, "c": 10.879}, "sites": [["Cu", "4d", 0, 0.5, 0.25], ["Cd", "2a", 0, 0, 0], ["Sn", "2b", 0, 0, 0.5], ["S", "8i", 0.2415, 0.2415, 0.3603]], "relaxed_in": "r²SCAN", "starting_structure": "a calculated one from the Materials Project"}, "values": {"net_doping_per_cm3": [1e+18, 1e+19, 1e+20, 1e+21], "seebeck_coefficient_microvolt_per_K": {"300 K": [-257, -97, -28, null], "600 K": [-350, -168, -56, null], "900 K": [-408, -221, -86, null]}, "seebeck_coefficient_with_scattering_by_density_of_states_microvolt_per_K": {"300 K": [-204, -57, -5, null], "600 K": [-289, -112, -12, null], "900 K": [-342, -156, -23, null]}, "seebeck_coefficient_by_axis_microvolt_per_K": {"a": {"300 K": [-257, -98, -28, null], "600 K": [-350, -169, -56, null], "900 K": [-409, -222, -87, null]}, "c": {"300 K": [-257, -97, -28, null], "600 K": [-349, -167, -56, null], "900 K": [-407, -220, -85, null]}}, "conductivity_over_relaxation_time_1e18_per_ohm_m_s": {"300 K": [0.17, 1.5, 10, null], "600 K": [0.15, 1.4, 10, null], "900 K": [0.14, 1.3, 9.6, null]}, "conductivity_over_relaxation_time_by_axis_1e18_per_ohm_m_s": {"a": {"300 K": [0.16, 1.4, 9.8, null], "600 K": [0.14, 1.3, 9.6, null], "900 K": [0.13, 1.2, 9.2, null]}, "c": {"300 K": [0.19, 1.7, 11, null], "600 K": [0.17, 1.6, 11, null], "900 K": [0.15, 1.4, 10, null]}}, "undoped_seebeck_coefficient_microvolt_per_K": {"600 K": -577, "900 K": -361}, "undoped_seebeck_coefficient_with_scattering_by_density_of_states_microvolt_per_K": {"600 K": -896, "900 K": -591}, "undoped_seebeck_coefficient_by_axis_microvolt_per_K": {"a": {"600 K": -552, "900 K": -338}, "c": {"600 K": -622, "900 K": -403}}, "undoped_conductivity_over_relaxation_time_1e18_per_ohm_m_s": {"600 K": 0.00013, "900 K": 0.0081}, "undoped_conductivity_over_relaxation_time_by_axis_1e18_per_ohm_m_s": {"a": {"600 K": 0.00012, "900 K": 0.0078}, "c": {"600 K": 0.00014, "900 K": 0.0087}}, "undoped_carriers_of_each_sign_per_cm3": {"600 K": 680000000000000.0, "900 K": 4.9e+16}, "fermi_level_above_the_conduction_band_bottom_eV": {"300 K": [-0.01, 0.1, 0.38, null], "600 K": [-0.08, 0.07, 0.37, null], "900 K": [-0.17, 0.03, 0.35, null]}, "conductivity_mass_in_electron_masses": {"300 K": [0.17, 0.18, 0.27, null], "600 K": [0.19, 0.2, 0.28, null], "900 K": [0.21, 0.22, 0.29, null]}, "seebeck_mass_in_electron_masses": {"300 K": [0.15, 0.16, 0.2, null], "600 K": [0.16, 0.17, 0.2, null], "900 K": [0.17, 0.18, 0.22, null]}, "highest_power_factor_over_relaxation_time_1e10_W_per_m_K2_s": {"300 K": 1.5, "600 K": 4.1, "900 K": 7.5}, "doping_at_that_power_factor_per_cm3": {"300 K": 5e+18, "600 K": 2e+19, "900 K": 4e+19}, "seebeck_coefficient_at_that_power_factor_microvolt_per_K": {"300 K": -138, "600 K": -136, "900 K": -131}, "gap_of_these_bands_eV": 1.07}, "ground_state": {"method": "r²SCAN", "program": "dft", "energy_above_hull_meV_per_atom": 6, "magnetic_order": "none"}, "notes_on_the_results": {"notes": ["The bands are r²SCAN's, corrected by a fit to HSE06's own levels at 55 k-points. Near the edges the fit misses a point that is left out of it by about 8 meV, on average.", "The bands have a gap of 1.07 eV, against a gap of 0.26 eV in r²SCAN with spin–orbit coupling.", "Within 0.3 eV of their bottom, the conduction bands have minima at Γ (one valley).", "The undoped values hang on the gap, and the coefficient above all on the assumption that electrons and holes have the same relaxation time. At 600 and 900 K they hold only for a perfect crystal, since a real one's defects can outnumber so few carriers. At 600 K the coefficient can be tens of μV/K off, since the sums count no state over 18 kT from the Fermi level. At 300 K the gap is too wide for the sums to give them.", "A null Seebeck coefficient at one doping is where the Fermi level would lie over 0.5 eV beyond the gap, which wasn't calculated."]}, "run_times": {"this_property": ["r²SCAN+SOC single point with band energies, 6 runs (8 atoms, 147 k-points): from 13 s (bands at 10 k-points) to 47 s (bands at 75 k-points) on 16 vCPUs, summing to 3.0 min.", "r²SCAN+SOC single point with band energies, 2 runs (8 atoms, 147 k-points): 43 s (bands at 3 k-points) and 53 s (bands at 4 k-points) on 4 vCPUs (AMD EPYC).", "Gaussian-process model of a hybrid's correction to the bands, 4 runs: 1 to 2 s each on 4 vCPUs, summing to 6 s.", "HSE06+SOC single point with band energies, 3 runs (8 atoms, 3×3×3 k-mesh, light settings): from 6.1 min to 8.4 min (both of those: bands at 15 k-points) on 16 vCPUs (AMD EPYC), summing to 21 min.", "BoltzTraP2, band interpolation and Boltzmann transport (8 atoms, 10 bands, 169 irreducible k-points): 9 s on 4 vCPUs (AMD EPYC).", "BoltzTraP2, band interpolation and search for valleys (8 atoms, 10 bands, 169 irreducible k-points): 13 s on 4 vCPUs (AMD EPYC).", "Together these used 6.4 vCPU-hours."]}}